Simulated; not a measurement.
{"formula": "Sc2In4O9", "space_group": "P-3c1", "property": "point defect", "of": {"defect": "interstitial O"}, "method": {"name": "r²SCAN supercell at one k-point, searched from several starting structures in PBEsol, relaxed in VASP, given its energies by single points in our DFT code, corrected for its size, and set against HSE06's band edges", "program": "VASP 6.6.1 for the supercells' structures, with our DFT code for their energies, our DFT code for the band edges and the permittivity, and pydefect 0.10.1 for the correction", "known_error": "This sort of defect wasn't checked systematically, but donors' levels deeper than 0.1 eV were 0.4 eV from measured ones on average, and anion vacancies' 0.6 eV; formation energies were 0.5 eV off for Schottky and Frenkel pairs, nearly all in halides, and a like calculation of neutral oxygen vacancies was 0.8 eV off. All those tests but the oxygen vacancies' had VASP's energies for the supercells, and not our DFT code's. The cells weren't relaxed again in our DFT code, which would usually change the energies only slightly. A capture's relaxation and emission peak are more sensitive to that."}, "notes": ["Charges from +2 to −2 were calculated, in a supercell of 120 atoms whose images lie 10.9 Å apart. There, at one mean-value k-point, away from Γ, VASP relaxed 19 defect structures with PBEsol, and then, with r²SCAN, the best at each charge that the defect held. A relaxation stops, often at its first step in the second functional, once it is predicted to gain under 4 meV more in the first or 8 meV in the second, and that gain is counted. One that runs out of steps may have up to 50 meV left. The size correction (after Kumagai and Oba) uses a static permittivity of 13.3 to 15.8 by axis.", "O₂ is taken as no richer than at 1000 K and 1 bar, and all else is at 0 K.", "The remaining notes are on the crystal's structure and ground state.", "The gap in r²SCAN is typically 20 to 30% too narrow, by our tests."], "caution": "Some of these results are doubtful; see the notes after them.", "values": {"host_band_gap_eV": 4.01, "stable_charges": [2, 1, 0, -2], "transition_levels": [{"charges": "+2/+1", "above_valence_band_eV": 0.74, "below_conduction_band_eV": 3.27}, {"charges": "+1/0", "above_valence_band_eV": 0.93, "below_conduction_band_eV": 3.08}, {"charges": "0/-2", "above_valence_band_eV": 2.57, "below_conduction_band_eV": 1.44}], "formation_energy_with_fermi_level_at_valence_band_top_eV": {"+2": 1.21, "+1": 1.95, "0": 2.87, "-1": 5.6, "-2": 8.02}, "formation_energy_with_fermi_level_in_mid_gap_eV": 2.87, "growth_for_these_energies": {"favours_the_defect": "most", "chemical_potentials_from_elements_at_0_K_eV": {"O": -1.1}, "in_equilibrium_with": ["the phases into which the crystal would decompose, in its place", "O₂ gas at 1000 K and 1 bar"]}, "opposite_growth": {"chemical_potentials_from_elements_at_0_K_eV": {"O": -3.07}, "in_equilibrium_with": ["the phases into which the crystal would decompose, in its place", "solid In₂O₃ from the Materials Project", "solid InO from Alexandria"], "adds_to_formation_energy_eV": 1.97}, "unpaired_electrons": {"+2": 2, "+1": 1, "0": 0, "-2": 0}, "capture_of_a_carrier": {"charge_before": -2, "captures": "hole", "zero_phonon_line_eV": 2.42, "relaxation_energy_eV": null, "mean_phonon_energy_meV": null, "huang_rhys_factor": null, "classical_barrier_to_nonradiative_capture_eV": null, "emission_peak_if_radiative_eV": null, "emission_width_at_300_K_eV": null}}, "structure": {"cell": {"a": 5.441, "c": 14.524}, "sites": [["Sc", "4c", 0, 0, 0.1448], ["In", "4d", "1/3", "2/3", 0.0233], ["In", "4d", "1/3", "2/3", 0.3096], ["O", "6f", 0.2903, 0, 0.25], ["O", "12g", 0.0359, 0.3604, 0.9161]], "relaxed_in": "r²SCAN", "starting_structure": "a calculated one from the Alexandria database"}, "ground_state": {"method": "r²SCAN", "program": "our DFT code", "energy_above_hull_meV_per_atom": 41, "magnetic_order": "none"}, "notes_on_the_results": {"notes": ["Aligned by the mean electrostatic potential, HSE06's valence-band top lies 0.71 eV below r²SCAN's, and its conduction-band bottom 0.23 eV above r²SCAN's, whose gap is 3.07 eV with the supercell's settings. Unless it is said below, a deep level stays put while those edges move, so its depth changes by that edge's shift.", "The formation energies and levels are from single points in our DFT code with r²SCAN, at the same k-point, on the structures that VASP relaxed: the perfect cell's and the defect's at charges of +2, +1, 0, −1 and −2. The elements' energies are our DFT code's too, as the chemical potentials are. The structures, the spins, the orbitals that decide which states count and the relaxation that follows a capture are VASP's. So are r²SCAN's own gap and band edges above, and the energy by which the perfect crystal traps a carrier, which therefore compares only roughly with the energies here.", "The level (0/−2) takes more than one electron at once (negative U), and there the charge −1 lies 0.15 eV higher.", "At a charge of −2, it has 2 Sc at 2.09 to 2.21 Å, 2 In at 2.19 to 2.24 Å and 3 O at 2.43 to 2.51 Å, and one O atom has moved 1.3 Å away from it. At a charge of 0, it has 1 O at 1.54 Å, and one O atom has moved 0.7 Å away from it. At a charge of +1, with one unpaired electron and 58% of the atoms' spin on two O, it has 1 O at 1.45 Å, and one O atom has moved 0.7 Å away from it. At a charge of +2, with two unpaired electrons and 35% of the atoms' spin on one O, it has 1 O at 1.40 Å.", "These energies put the crystal 41 meV per atom above its competing phases of other formulas, so it is taken as level with them, which narrows the chemical potentials' range or fixes them. From its element at 0 K, whatever else that would form, it costs 1.10 eV less.", "At a charge of −2 the defect can capture a hole from the valence-band top, which frees 2.42 eV. The energy that the atoms then give to phonons is uncertain, since before they move the captured carrier may lie partly in a band, so it isn't given, and nor is what follows from it. Any error in HSE06's gap passes into these energies. This capture is at the level (−1/−2), 2.42 eV above the valence-band top and 1.59 eV below the conduction-band bottom. That isn't among the levels above, since the state at a charge of −1 misses being stable by 0.15 eV where it comes nearest. In that state, with one unpaired electron and 82% of the atoms' spin on two O, it has 1 Sc at 2.09 Å, 2 O at 2.09 to 2.38 Å and 2 In at 2.17 to 2.35 Å, and one O atom has moved 1.1 Å away from it. The hole is taken from its band's edge, though by this method it first traps itself in this crystal, by 0.29 eV, which would lower the zero-phonon line by as much.", "The charge +1 is stable by only 0.10 eV, which is within this method's error, so it may not be stable at all. Each charge's spin was chosen at a k-point that splits degenerate levels, and in PBEsol unless another came close there, so a higher one may be the true one. Only its likeliest places were calculated, so a lower one may have been missed. Only the nearest neighbours are listed, so longer bonds may be left out. HSE06 often makes so wide a gap too narrow, by a few tenths of an eV or, in the widest, by over 2 eV, so levels may lie further from one edge or both than is given, and one just inside the true gap may be missed. The edges' error also passes into the formation energies of charged states, and of those with a shallow or localised carrier."]}, "run_times": {"this_property": ["Our DFT code, r²SCAN single point, 7 runs: from 14 s (30 atoms, 36 k-points) to 2.8 min (121 atoms, 1 k-point, spin-polarised, charged cell) on 4 vCPUs (Intel Xeon), summing to 11 min.", "Our DFT code, HSE06 single point with band energies (30 atoms, 36 k-points, bands at 2 k-points): 3.5 min on 16 vCPUs (Intel Xeon).", "Our DFT code, r²SCAN single point with band energies (30 atoms, 54 k-points, bands at 4 k-points): 11 s on 4 vCPUs (Intel Xeon 6975P-C).", "Our DFT code, r²SCAN DFPT Γ-point phonons, permittivity and Born charges with their ground state (30 atoms, 36 k-points, further k-points of its own for the field's response): 2.0 min on 16 vCPUs (Intel Xeon).", "pydefect, finite-size charge corrections, 18 runs: 2 to 3 s each on 4 vCPUs (AMD EPYC), summing to 49 s.", "Its runs, timed or not, include those on the perfect crystal, and any on an element, but not those behind its hull of competing phases."]}}